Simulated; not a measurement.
{"formula": "Zr5VAu2", "space_group": "P-4m2", "property": "relaxed structure and formation energy", "method": {"name": "r²SCAN", "program": "our DFT code", "known_error": "On magnetic metals in our tests, it missed measured formation enthalpies by 0.08 eV per atom and volumes by 2% on average. Its competing phases and elements may have used any of our builds. Put on one zero, their energies agreed within 0.13 meV per atom in nine of ten, but about one magnetic run in fifty ended in another state."}, "notes": ["A learned potential took the relaxation's first steps, and DFT finished it. No distortion of lower symmetry was looked for, except any that an order of spins or orbitals brings, so the crystal may be unstable against one.", "The values with spin–orbit coupling rest on a further run, with no atom moved and the spins started along c. All the others leave it out. In our tests on six compounds, our DFT code and VASP differed by 0.01 eV per atom on average in the coupling's effect on the formation energy.", "The hull is built from a list of measured and predicted phases of these elements, in the same method. Most of those were relaxed by a learned potential and then loosely by DFT, which in a few left the potential's cell as it was.", "In our tests the cohesive energies of 22 transition metals missed by 0.4 eV per atom on average, and a compound carries its elements' errors in proportion.", "The states at the Fermi level are averaged over about 0.1 eV.", "A label such as Zr1 counts that element's sites, in the structure's order.", "The formation energy is relative to ω-Zr (lower in r²SCAN than its usual form), bcc V and fcc Au.", "Our list of phases has no other structure of this formula, so none was compared.", "r²SCAN can give a metal moments that are too large, or that the real one lacks, and can choose the wrong order."], "values": {"formation_energy_eV_per_atom": -0.326, "energy_above_hull_meV_per_atom": 31, "cohesive_energy_eV_per_atom": 5.32, "band_gap_eV": 0.0, "states_at_fermi_level_per_eV_per_atom": 0.57, "unenhanced_sommerfeld_coefficient_mJ_per_K2_per_mol_of_atoms": 1.34, "density_g_per_cm3": 9.35, "volume_Å3_per_atom": 20.0, "magnetic_order": "antiferromagnetic", "kind_of_order_is_decided_in_this_method": true, "net_moment_μB_per_formula_unit": 0.0, "formation_energy_with_spin_orbit_eV_per_atom": -0.356, "band_gap_with_spin_orbit_eV": 0.0, "states_at_fermi_level_with_spin_orbit_per_eV_per_atom": 0.57, "dimensions_of_bonding": 3, "is_polar": false, "nearest_neighbours_Å": {"Zr–Zr": 2.67, "Zr–V": 2.73, "Zr–Au": 3.01}, "neighbours": {"Zr1": "2 V at 2.73 Å (180° apart), 4 Au at 3.01 Å and 8 Zr at 3.34 Å", "Zr2": "8 Zr (2 at 2.67 to 2.74 and 6 at 3.25 to 3.44 Å), 4 Au (1 at 3.03 and 3 at 3.04 Å) and 2 V at 3.29 Å", "V": "10 Zr (2 at 2.73 and 8 at 3.29 Å, the nearest two 180° apart) and 4 Au at 3.06 Å", "Au": "10 Zr (2 at 3.01, 2 at 3.03 and 6 at 3.04 Å) and 2 V at 3.06 Å [icosahedron]"}, "lowest_mixture_of_other_formulas": [{"formula": "Zr3Au", "space_group": "Pm-3n", "share_of_atoms": 0.5, "formation_energy_eV_per_atom": -0.375, "structure_is_from": "the Materials Project"}, {"formula": "Zr2Au", "space_group": "I4/mmm", "share_of_atoms": 0.375, "formation_energy_eV_per_atom": -0.452, "structure_is_from": "the Materials Project"}, {"formula": "V", "share_of_atoms": 0.125}], "energy_above_that_mixture_meV_per_atom": 31}, "structure": {"cell": {"a": 5.414, "c": 5.457}, "sites": [["Zr", "1a", 0, 0, 0], ["Zr", "4k", 0.2468, 0.5, 0.2609], ["V", "1d", 0, 0, 0.5], ["Au", "2g", 0, 0.5, 0.7598]], "relaxed_in": "r²SCAN", "before_relaxation": {"source": "a calculated one from the Open Quantum Materials Database", "space_group": "P-4m2", "cell": {"a": 5.434, "c": 5.375}, "sites": [["Zr", "1a", 0, 0, 0], ["Zr", "4k", 0.2472, 0.5, 0.2574], ["V", "1d", 0, 0, 0.5], ["Au", "2g", 0, 0.5, 0.7514]]}}, "run_times": {"relaxation_and_ground_state": ["The learned potential PET-OMat, first guess at the structure, which DFT may not use (8 atoms): 9 s on 4 vCPUs (AMD EPYC).", "Our DFT code, r²SCAN single point, 9 runs: from 6 s (8 atoms, 200 k-points, light settings) to 50 s (8 atoms, 588 k-points, spin-polarised) on 4 vCPUs (AMD EPYC), summing to 4.0 min.", "Our DFT code, r²SCAN single point, 6 runs (spin-polarised): from 19 s (16 atoms, 128 k-points, light settings) to 53 s (16 atoms, 300 k-points) on 16 vCPUs (AMD EPYC), summing to 3.5 min.", "Our DFT code, r²SCAN relaxation, 2 runs (spin-polarised, 5 steps): 17 s (8 atoms, 250 k-points) and 39 s (16 atoms, 128 k-points) on 16 vCPUs (AMD EPYC).", "Our DFT code, r²SCAN single point with band energies (16 atoms, 300 k-points, bands at 141 k-points, spin-polarised): 89 s on 16 vCPUs (AMD EPYC).", "Our DFT code, r²SCAN single point with density of states (16 atoms, 54 k-points, 432-point k-mesh for the density of states, spin-polarised): 43 s on 16 vCPUs (AMD EPYC).", "Our DFT code, r²SCAN+SOC single point with density of states (16 atoms, 54 k-points, 432-point k-mesh for the density of states): 1.9 min on 16 vCPUs (AMD EPYC).", "Together these used 2.6 vCPU-hours."]}}